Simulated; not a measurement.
{"property": "core-level binding energies and their shifts (XPS)", "surface": "amorphous SiO₂ with 4.1 OH per nm²", "species": "EtOH (ethanol), adsorbed whole. No atom of it is within bonding distance of the surface. It donates 1 hydrogen bond and accepts 1 hydrogen bond.", "structure_from": "r²SCAN+rVV10 in our DFT code relaxed it, after a search with a learned potential. It's the lowest structure found in which the adsorbate stays whole, and its reactions, which may lead lower, weren't searched for. In that functional it lies at -1.00 eV from the clean slab and the free adsorbate.", "series": ["Core levels after adsorption of water and the alcohols, ROH, on amorphous SiO₂ with 4.1 OH per nm², changing the group R", "Core levels after adsorption of ethyl compounds, EtX, on amorphous SiO₂ with 4.1 OH per nm², changing the head group X", "Core levels after adsorption of EtOH on hydroxylated amorphous oxides, changing the oxide", "Core levels after adsorption of EtOH on hydroxylated SiO₂, changing its form and face", "Core levels after adsorption of EtOH on the metals, nitrides and oxides that meet in selective deposition, changing the surface", "Core levels after adsorption of EtOH on amorphous SiO₂, changing how the surface is ended"], "slab": "The slab was cut from a glass that the learned potential PET-MAD-S 1.6 quenched from the melt, and that r²SCAN+rVV10 relaxed to zero stress. Its lower part is held, and the cut bonds there are capped with H or OH. That potential chose which silanols to condense, and annealed the top, and r²SCAN+rVV10 then chose among several forms. Here its cell has 61 O, 29 Si, 18 H and 2 C in all, on 1.45 nm², which makes 0.69 of the added species per nm². This is one patch of 1.5 nm² of one glass, whose sites differ from each other and from other patches'. It has strained small rings, and hollows about 5 Å deep. The clean face is metastable, as a rearranged form of a slab of 101 atoms lies about 1.6 eV lower in r²SCAN+rVV10.", "definition": "A binding energy is the energy that takes one electron out of that atom's core shell, with the other electrons relaxed and the nuclei held, as in the main line of an X-ray photoelectron spectrum (XPS). It counts from the clean face's vacuum level, with the substrate's own lines held where they are on the clean face, as spectra are aligned in practice. A measured spectrum counts from the sample's Fermi level, and so lies several eV lower, so it's the distances between the lines here, the substrate's included, that compare with one. A shift is this line less the other, so that a positive one is a higher binding energy. Its initial-state part is the change in the depth of the shell's Kohn–Sham level without a hole, and its final-state part is the rest, which is negative where the hole is better screened. Satellites, multiplets and vibrations are left out.", "method": "Plane-wave PAW DFT in VASP 6.6.1, in r²SCAN, HSE06 and PBEsol, all on that one structure, with a cutoff of 450 eV, real-space projectors, Gaussian smearing of 0.05 eV, the Γ point, and the Coulomb kernel cut off across the vacuum. The PAW files are O, Si_GW, H and C. Each energy is the difference of two self-consistent total energies, with and without the hole (ΔSCF). The hole is spherical and has no spin, and the rest of the core is frozen. The runs have no spin. The electron leaves the slab. Our own classical correction turns the thin slab, with a hole in every cell, into a thick solid with one hole. It treats the hole as a charge in a layered dielectric (after Komsa and Pasquarello, Phys. Rev. Lett. 110, 095505, 2013), whose permittivity is the slab's own answer to a field in r²SCAN. With a hole the bands' fillings are held, with few or no empty bands, so VASP's warnings of too few bands and of their order are expected. The energy is minimised until a step gains under 3 meV, or for at most 16 steps (twice, if those still gain over 30), in PBEsol from the ground state's orbitals, and then in each other functional from the last one's. That aims at the state which grows out of the ground state, though where the hole pulls an empty level down, electrons can drift into it. Charges are Bader's, from critic2, and count the hole's own. They're only a rough guide to a shift, since a hole makes its atom's basin swell, and the border between two atoms of one element moves easily. So a species' gain of Bader electrons overstates what the hole draws from the slab, most of all where its atom is bonded to the surface. A bond here is a distance within about 0.4 Å of the sum of two covalent radii.", "scale": "The calculation gives only differences, so each functional is made to match one measured line of each element, which no shift depends on: O 1s at 539.9 eV in H2O gas (as given by Ozaki et al., 2016); C 1s at 290.84 eV in CH4 gas (as given by Wang and Chong, 2025); Si 2p3/2 at 107.1 eV in SiH4 gas (our estimate from the 107.3 eV that Ozaki et al., 2016 give for Si 2p, which we take for the doublet's centre).", "known_errors": "Our lab check was on OH, water and small molecules on oxides, half of them on TiO₂. r²SCAN missed 14 measured shifts between two lines of one element in one sample by 0.30 eV on average, or 11% of their mean size (HSE06 by 0.31 eV and PBEsol by 0.29 eV), and by 1.1 at most, and had the right sign in 14 of the 14 of 0.2 eV or more. It missed 4 distances between lines of unlike elements by 0.34 eV on average, or 0.16% (HSE06 by 0.26 eV and PBEsol by 0.53 eV), and by 0.5 at most. That met our own marks. It had no case like this one, with such a species on this sort of substrate, so these values' errors may be larger. On the molecules by which we chose the PAW files, r²SCAN's shifts differed on average from those of all-electron PySCF, whose whole core relaxes, by 0.03 eV for O (2%; 8 molecules; 0.05 eV in the final-state part alone), 0.05 eV for C (1%; 10 molecules; 0.03 eV in the final-state part alone) and 0.18 eV for Si (7%; 6 molecules; 0.11 eV in the final-state part alone). In tests on a few insulators and semiconductors, a line moved by 0.03 eV on average and 0.16 at most with the holes twice as far apart, at the same coverage (21 holes, in PBEsol); by 0.03 eV on average and 0.10 at most with a thicker slab (9 holes, in PBEsol); by 0.01 eV on average and 0.08 at most with a finer k-mesh (15 holes, in PBEsol); by 0.03 eV on average and 0.13 at most with a cutoff of 600 eV and exact projectors (9 holes, in r²SCAN). Between our thin slabs of one compound, the distance of the substrate's own lines from each other varies by up to about 0.4 eV (0.7 in SrTiO₃). No shift of a surface species from a free molecule was checked against measurements, and such a one also has the error of the face's vacuum level. The lines are for this coverage, and include the field of the species in the other cells. In three PBEsol tests outside metals, a quarter of the coverage moved a line by 0.14 to 0.37 eV, or 14 to 27% of the species' change to the vacuum level. A line also depends on its structure: bonds 0.02 Å shorter moved one molecule's Hf 4f by 0.22 eV.", "substrate": {"about": "Its own lines are of a hole on one atom near the clean slab's middle, which is only 5 Å under its outermost atoms, moved by their initial-state shifts to the mean of that element's atoms there.", "binding_energy_eV": {"Si 2p3/2": {"r²SCAN": 108.86, "HSE06": 108.91, "PBEsol": 108.59}, "O 1s": {"r²SCAN": 538.2, "HSE06": 538.17, "PBEsol": 538.16}}, "standard_deviation_of_those_atoms'_levels_in_r²SCAN_eV": {"Si": 0.18, "O": 0.16}, "electronic_permittivity_in_the_slab's_middle_in_r²SCAN": 2.3, "change_of_the_vacuum_level_from_the_clean_face's_in_r²SCAN_eV": -0.11}, "lines": [{"line": "O 1s", "atom": "O1", "which_is": "O in EtOH (which has no bond to the surface), bonded to H and C", "atoms_like_it_with_itself": 1, "bond_lengths_ang": {"H": [0.97], "C": [1.44]}, "hydrogen_bonds": ["accepted from O, 1.59 Å from the H", "donated to O, 1.90 Å from the H"], "height_over_the_clean_face's_outermost_heavy_atom_ang": -0.8, "binding_energy_eV": {"r²SCAN": 538.57, "HSE06": 538.55, "PBEsol": 538.58}, "shifts": [{"from": "the substrate's own line", "eV": {"r²SCAN": 0.36, "HSE06": 0.38, "PBEsol": 0.42}, "initial-state_part_in_r²SCAN_eV": -0.02, "final-state_part_in_r²SCAN_eV": 0.38}, {"from": "free EtOH's O bonded to H and C", "eV": {"r²SCAN": -0.2, "HSE06": -0.21, "PBEsol": -0.25}, "initial-state_part_in_r²SCAN_eV": 1.01, "final-state_part_in_r²SCAN_eV": -1.21}], "in_r²SCAN": {"bader_charge_without_and_with_the_hole_e": [-1.23, null], "species'_gain_of_bader_electrons_with_the_hole": 0.12, "correction_for_the_hole's_images_already_included_eV": 2.28}}, {"line": "C 1s", "atom": "C2", "which_is": "C in EtOH (which has no bond to the surface), bonded to 2 H, O and C", "atoms_like_it_with_itself": 1, "bond_lengths_ang": {"H": [1.09, 1.1], "O": [1.44], "C": [1.51]}, "height_over_the_clean_face's_outermost_heavy_atom_ang": -0.2, "binding_energy_eV": {"r²SCAN": 292.15, "HSE06": 292.18, "PBEsol": 292.09}, "shifts": [{"from": "free EtOH's C bonded to 2 H, O and C", "eV": {"r²SCAN": -0.19, "HSE06": -0.2, "PBEsol": -0.27}, "initial-state_part_in_r²SCAN_eV": 0.62, "final-state_part_in_r²SCAN_eV": -0.81}], "in_r²SCAN": {"bader_charge_without_and_with_the_hole_e": [0.47, -0.59], "species'_gain_of_bader_electrons_with_the_hole": 0.07, "correction_for_the_hole's_images_already_included_eV": 2.32}}, {"line": "C 1s", "atom": "C3", "which_is": "C in EtOH (which has no bond to the surface), bonded to 3 H and C", "atoms_like_it_with_itself": 1, "bond_lengths_ang": {"H": [1.09, 1.09, 1.09], "C": [1.51]}, "height_over_the_clean_face's_outermost_heavy_atom_ang": -0.7, "binding_energy_eV": {"r²SCAN": 290.27, "HSE06": 290.28, "PBEsol": 290.23}, "shifts": [{"from": "free EtOH's C bonded to 3 H and C", "eV": {"r²SCAN": -0.46, "HSE06": -0.46, "PBEsol": -0.53}, "initial-state_part_in_r²SCAN_eV": 0.42, "final-state_part_in_r²SCAN_eV": -0.88}], "in_r²SCAN": {"bader_charge_without_and_with_the_hole_e": [-0.02, -1.12], "species'_gain_of_bader_electrons_with_the_hole": 0.06, "correction_for_the_hole's_images_already_included_eV": 2.28}}], "agreement_of_the_functionals": {"shifts_whose_sign_they_agree_on": 4, "shifts_whose_sign_they_disagree_on": 0, "their_mean_span": "0.06 eV, or 21% of the shifts' mean size"}, "clean_face's_top_atoms'_binding_energies_in_r²SCAN_eV": ["O bonded to H and Si, 0.0 Å deep: 537.80", "O bonded to H and Si, 0.4 Å deep: 538.92", "O bonded to 2 Si, 2.8 Å deep: 538.15"], "structure": {"about": "In Å, with z along the outward normal. The atoms with lines are numbered, and the rest of the species and the slab's nearest atoms follow.", "cell_ang": [[12.048, 0.0, 0.0], [-0.184, 12.041, 0.0], [0.0, 0.0, 22.0]], "atoms": ["O1 0.00 0.00 0.00", "C2 1.27 0.13 0.66", "C3 2.27 -0.90 0.19", "H 2.46 -0.79 -0.88", "H 1.91 -1.91 0.38", "H 3.22 -0.78 0.72", "H 1.12 0.07 1.75", "H 1.61 1.14 0.43", "H -0.39 -0.87 0.20", "H -1.02 1.18 0.30", "O -1.51 -2.39 0.38", "H -1.65 -2.90 1.18", "O -1.67 1.94 0.44", "O 1.20 -1.43 -3.12", "O -2.08 -1.51 -1.94", "Si -2.51 -2.65 -0.89", "O 2.19 -3.76 -2.07", "O 5.48 -2.61 -0.38", "O 0.97 1.25 -2.72", "O 6.54 -0.57 0.84", "O 1.22 3.83 -1.63", "Si 0.55 -0.02 -3.67", "Si 1.25 -3.06 -3.20", "O 3.99 -4.69 -0.40"]}, "run_times": ["the ground state of a slab in VASP, in PBEsol and then r²SCAN and then HSE06, with its answer to a field (110 atoms): 1,114 s on 16 vCPUs (AMD EPYC).", "a core hole of a slab in VASP, in PBEsol and then r²SCAN and then HSE06, 3 runs (110 atoms): 437 to 603 s each on 16 vCPUs (AMD EPYC)."]}